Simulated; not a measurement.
{"formula": "Mg2C3", "space_group": "C2/m", "property": "pair of antisites", "of": {"defect": "C and Mg on each other's sites", "charge": 0}, "method": {"name": "r²SCAN supercell, relaxed in a fixed cell", "program": "dft", "known_error": "It wasn't checked against measurement; in our tests larger cells changed it by up to 0.52 eV, and may change it by more where the two atoms aren't neighbours or leave their sites."}, "notes": ["Only the neutral defect was calculated, though in a crystal with a gap a charged one may cost less.", "An element's sites are numbered in the order in which the structure lists them.", "The remaining notes are on the crystal's structure and ground state.", "The gap in r²SCAN is typically 20 to 30% too narrow, by our tests."], "caution": "The crystal's structure or ground state is in some doubt; see the notes after the results.", "values": {"energy_to_exchange_two_nearby_atoms_eV": null}, "structure": {"cell": {"a": 4.773, "b": 4.678, "c": 5.012, "beta": 104.31}, "sites": [["Mg", "4i", 0.3083, 0, 0.6984], ["C", "2a", 0, 0, 0], ["C", "4i", 0.1957, 0, 0.2386]], "relaxed_in": "r²SCAN", "starting_structure": "a calculated one from the Materials Cloud three-dimensional crystals database, as copied in the data set Massive Atomic Diversity"}, "ground_state": {"method": "r²SCAN", "program": "dft", "energy_above_hull_meV_per_atom": 112, "magnetic_order": "none"}, "notes_on_the_results": {"notes": ["Its energy isn't settled. One Mg lies 6.0 Å away, about as far as the supercell reaches, yet its bond to one C, which is 4.4 Å from the defect, goes from 2.23 to 2.52 Å. So the distortion may be that of the defect and its copies together, and a lone one's may differ. In a supercell of 90 atoms that repeats every 10.0 Å, the calculation gave 7.47 eV for the exchange of C2–Mg (2.36 Å). A lone swap's energy in this crystal may be very different, so nothing here counts as a value. C2–Mg (2.31 Å), C2–Mg (2.23 Å), C2–Mg (2.50 Å), C1–Mg (2.36 Å), C2–Mg (2.89 Å) and C1–Mg (2.81 Å) don't count, since on relaxing one of the two atoms goes back to its own site. But the exchange of C2–Mg (2.31 Å) then leaves another defect, with an atom of C 0.7 Å from the nearest C site. That takes only about 5.1 eV, on the relaxation's k-points and with no further check, so the crystal may disorder more easily than its swap suggests.", "The remaining notes are on the crystal's structure and ground state.", "Another structure of this formula, one from the Materials Project in space group Pnnm, lies 53 meV per atom below the crystal."]}, "run_times": {"this_property": ["The learned potential PET-OMat, relaxations of a supercell with an antisite pair, 2 runs (90 atoms): 87 s (5 defect positions) and 93 s (2 defect positions) on 16 vCPUs (AMD EPYC).", "r²SCAN relaxation in a fixed cell, 8 runs (90 atoms, 9 k-points): from 31 s (7 steps) to 1.8 min (34 steps) on 16 vCPUs (AMD EPYC), summing to 10 min.", "r²SCAN single point, 15 runs (90 atoms): from 27 s to 49 s (both of those: 9 k-points, spin-polarised) on 16 vCPUs (AMD EPYC), summing to 8.9 min.", "r²SCAN single point, 2 runs (5 atoms): 3 s (162 k-points) and 5 s (288 k-points) on 4 vCPUs.", "Together these used 5.9 vCPU-hours.", "Its runs, timed or not, include those on the perfect crystal."]}}